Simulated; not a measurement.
{"formula": "CoRu3Ir12", "space_group": "P4/mmm", "property": "magnetic ground state among collinear orders", "method": {"name": "r²SCAN", "program": "dft", "known_error": "On metals of V to Ni other than oxides and halides in our tests, it told rightly whether a magnet has a net moment or is an antiferromagnet in 82 of 96, made strong magnets' net moments 14% too large on average, and gave moments to 13 of 22 that have no magnetic order. Its competing phases and elements may have used any of our builds. Put on one zero, their energies agreed within 0.13 meV per atom in nine of ten, but about one magnetic run in fifty ended in another state."}, "notes": ["The moments are spins alone, and a site's is that within a sphere whose radius is about 0.4 of its atom's shortest bond.", "A label such as Ru2 counts that element's sites, in the structure's order.", "The values with spin–orbit coupling rest on a further run, with no atom moved and the spins started along c. All the others leave it out.", "r²SCAN puts the magnetic metals Cr, Fe and Co too low in energy beside many of their compounds, so one that has been made can seem unstable, most of all where that element is among its competing phases.", "Plain r²SCAN's moments in the antiferromagnetic metals that we tested were about right where the measured ones are large, but 1 to 2 μB too high where those are about 2 μB or less. Plain r²SCAN also gives moments, small or large, to many metals that have no magnetic order."], "caution": "Some of these results are doubtful; see the notes after them.", "structure": {"cell": {"a": 3.818, "c": 15.263}, "sites": [["Co", "1a", 0, 0, 0], ["Ru", "1b", 0, 0, 0.5], ["Ru", "2g", 0, 0, 0.2461], ["Ir", "1c", 0.5, 0.5, 0], ["Ir", "1d", 0.5, 0.5, 0.5], ["Ir", "2h", 0.5, 0.5, 0.2499], ["Ir", "4i", 0, 0.5, 0.124], ["Ir", "4i", 0, 0.5, 0.3745]], "relaxed_in": "r²SCAN", "starting_structure": "a calculated one from the Alexandria database"}, "values": {"magnetic_order": "antiferromagnetic", "kind_of_order_is_decided_in_this_method": true, "net_moment_μB_per_formula_unit": 0.0, "site_moments_μB": {"Co": [2.03, -2.03], "Ru2": [0.06, -0.06], "Ir4": [0.06, -0.06, 0.0]}, "with_spin_orbit": {"sizes_of_spin_moments_μB": {"Co": 2.02}}, "without_it_on_the_same_k_points": {"sizes_of_spin_moments_μB": {"Co": 2.05}}, "list_of_orders": [{"order": "the ground state's order (spins opposed in half of the Co–Co pairs at 3.82 Å and all at 15.25 Å)", "energy_meV_per_magnetic_atom": -79}, {"order": "spins opposed in half of the Co–Co pairs at 3.82 Å and none at 15.25 Å", "energy_meV_per_magnetic_atom": -70}, {"order": "spins opposed in none of the Co–Co pairs at 3.82 Å and all at 15.25 Å", "energy_meV_per_magnetic_atom": -13.4}, {"order": "parallel spins", "energy_meV_per_magnetic_atom": 0}, {"order": "spins opposed in all of the Co–Co pairs at 3.82 Å and all at 15.25 Å", "energy_meV_per_magnetic_atom": 7.4}]}, "ground_state": {"method": "r²SCAN", "program": "dft", "energy_above_hull_meV_per_atom": 10}, "notes_on_the_results": {"notes": ["By their coarse meshes of k-points, the list's energies can be several meV off.", "Spins are opposed in half of the Co–Co pairs at 3.82 Å and in all at 5.40 Å. The spins form alternating (101) layers, 3.7 Å apart.", "This is the lowest state found from seven collinear starts. The list's distances and energies, per Co, are from rougher runs with fewer k-points, on the structure relaxed from parallel spins. With the two compared states relaxed and with the full k-points, this state lies 107 meV per Co below parallel spins. The list leaves out further states, from +12.8 up."]}}